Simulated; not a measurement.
{"material": "P6₃/mcm Nb₅N₆(10-10) on P-6m2 MoP(10-10)", "family": "joints between two conductors", "design": {"substrate": "MoP", "film": "Nb5N6", "fit": 1}, "method": "One abrupt interface between two stoichiometric slabs in vacuum, at 0 K, with the film strained to the substrate. Indices are on the axes of each space group's standard setting. Each crystal was relaxed beforehand in r²SCAN+rVV10 in VASP. The learned potential PET-MAD ranked its faces and endings, and with D3 chose the arrangement, and but for magnetic metals and some other magnets set the film's thinning and inner displacements and each slab's far face, which DFT holds as they are. r²SCAN+rVV10 in our DFT code (PAW, 480 eV, dipole correction) relaxed up to 6 Å on each side of the interface, and the same atoms of each slab alone, for up to three pairs of endings. The values are those of the pair with the highest work of separation less the cost of its two cuts, which is the potential's less what the bare slabs gain in DFT.", "check_against_measurements": {"summary": "The works were compared with published values for 30 pairs. The 6 pairs of solid elements, whose values rest on estimated surface energies, were 0.27 J/m² off (root mean square), but the 24 of a metal on a carbide, nitride or boride, mostly measured as liquid drops and then raised by 28% (the median by which the solid metals' calculated surface energies exceed their liquids' measured surface tensions), were 1.3 J/m² too high on average, and their differences hardly beat predicting none (1.15 against 1.26 J/m²). The work functions of 41 faces, nearly all of elements, were 0.31 eV off, and 0.11 eV too low on average. Works between other compounds, and the distance, are unchecked. About a fifth of the library was added after this comparison: most of its magnets, ordered alloys and semimetals, every crystal of over 24 atoms, and those with Pr, Nd or a noble gas.", "properties": {"work of separation": {"bar": "missed, with an error in a change of 1.18 J/m², against a bar of 0.45 and 1.44 for predicting no change", "least_change_taken_as_resolved": "1.45 J/m²"}, "contact potential": {"bar": "missed, with an error in a change of 0.41 eV, against a bar of 0.30 and 0.82 for predicting no change", "least_change_taken_as_resolved": "0.45 eV"}}}, "warnings": ["Nothing tests how far the two crystals would react in time, or whether this interface could be grown. Other faces, endings or oxygen contents can give very different values."], "substrate": {"formula": "MoP", "space_group": "P-6m2", "lattice_lengths_A": [3.229, 3.229, 3.18], "face": "(10-10)", "cells_in_the_ending": 1, "outer_planes_before_relaxing": "P, Mo at 0.9 Å, P at 2.8 Å", "on_the_relaxed_bare_face": "each element's outermost atom lies at a depth of 0.0 Å for P and 1.0 Å for Mo", "bare_work_function_eV": 5.42}, "film": {"formula": "Nb5N6", "space_group": "P6_3/mcm", "lattice_lengths_A": [5.2, 5.2, 10.387], "face": "(10-10)", "cells_in_the_ending": 1, "outer_planes_before_relaxing": "Nb₄N₄, Nb₄N₄ at 1.5 Å", "on_the_relaxed_bare_face": "each element's outermost atom lies at a depth of 0.0 Å for N and 0.1 Å for Nb", "note": "The lattice lengths are the unstrained crystal's, and the bare levels the strained film's.", "bare_work_function_eV": 3.61}, "fit": "2 cells of Nb₅N₆(10-10) on 10 of MoP(10-10), with [0001] along [1-21-9], in 102.7 Å² and 232 atoms; the film is strained by −1.8% and −3.2% in the plane and +2.0% along its normal", "values": {"work_of_separation_J_per_m2": 3.3, "shortest_distance_across_A": 2.48, "contact_potential_eV": -1.82}, "standard_errors": {}, "definitions": {"work_of_separation_J_per_m2": "The energy to part the interface into two relaxed slabs, with the film still strained.", "shortest_distance_across_A": "The shortest distance between an atom of the substrate and one of the film.", "contact_potential_eV": "The film's work function less the substrate's, on the bare faces that join."}, "search": ["the learned potential PET-MAD, with D3's dispersion, relaxed 30 placings of 3 pairs of endings, and has a work of separation of 3.43 J/m² for this one", "MoP ends, before relaxing and in one cell of its face, in P, Mo at 0.9 Å, P at 2.8 Å", "Nb₅N₆ ends, before relaxing and in one cell of its face, in Nb₄N₄, Nb₄N₄ at 1.5 Å"], "other_endings": ["in the same DFT with Nb₅N₆ ending in Nb₂N₄, Nb₄N₄ at 1.5 Å, Nb₄N₄ at 3.0 Å, which ranks 1.08 J/m² behind: contact potential −1.68 eV and work of separation 2.24 J/m², with a bare work function of 3.74 eV for Nb₅N₆ and N–P nearest across (its joined cell's furthest atom, of P, moved 0.29 Å)", "in the same DFT with Nb₅N₆ ending in NbN₂, Nb₄N₄ at 1.5 Å, Nb₄N₄ at 3.0 Å (the cut goes through a plane of Nb₂N₄, and leaves it partly filled, with NbN₂), which ranks 1.10 J/m² behind: contact potential −1.28 eV and work of separation 2.09 J/m², with a bare work function of 4.15 eV for Nb₅N₆ and N–P nearest across (its joined cell's furthest atom, of Nb, moved 0.55 Å)"], "bonding": "shortest distance across 2.48 Å (Nb–P, the film's atom first); contacts within 1.17 times their covalent radii and 0.7 Å of both atoms' shortest: Nb–P 13.6 per nm² at 2.48–2.81 Å, Nb–Mo 1.9 per nm² at 3.23 Å", "structure": {"cell_A": [[-9.54, 3.229, 0.0], [-3.18, -9.688, 0.0], [0.0, 0.0, 40.32]], "symbols": "Mo P Mo P Mo P Mo P Mo P Mo P Mo P Mo P Mo P Mo P Mo P Mo P Mo P Mo P Mo P Mo P Mo P Mo P Mo P Mo P Mo P Mo P Mo P Mo P Mo P Mo P Mo P Mo P Mo P Mo P Mo P Mo P Mo P Mo P Mo P Mo P Mo P Mo P Mo P Mo P Mo P Mo P Mo P Mo P Mo P Mo P Mo P Mo P Mo P Mo P Nb Nb N N N N Nb Nb Nb Nb N N N N N N N N Nb Nb Nb Nb Nb Nb N N N N Nb Nb Nb Nb N N N N N N N N Nb Nb Nb Nb Nb Nb N N N N Nb Nb Nb Nb N N N N N N N N Nb Nb Nb Nb Nb Nb N N N N Nb Nb Nb Nb N N N N N N N N Nb Nb Nb Nb Nb Nb N N N N Nb Nb Nb Nb N N N N N N N N Nb Nb Nb Nb Nb Nb N N N N Nb Nb Nb Nb N N N N N N N N Nb Nb Nb Nb", "substrate_atoms": 100, "positions_from_the_learned_potential_A": [[-9.54, -3.23, 7.01], [-7.95, -4.85, 7.71], [-9.54, -4.84, 9.62], [-7.95, -6.46, 10.54], [-9.54, -3.23, 12.41], [-7.95, -4.84, 13.34], [-9.53, -4.84, 15.19], [-7.93, -6.45, 16.11], [-9.53, -6.46, 17.91], [-7.95, -4.8, 18.82], [-9.54, -0.0, 7.01], [-7.95, -1.62, 7.71], [-9.54, -1.62, 9.62], [-7.95, -3.23, 10.54], [-9.54, -0.0, 12.41], [-7.95, -1.61, 13.34], [-9.54, -1.61, 15.21], [-7.95, -3.22, 16.12], [-9.55, -3.17, 17.93], [-7.87, -1.59, 19.01], [-0.0, -0.0, 7.01], [-7.95, 1.61, 7.71], [-9.54, 1.61, 9.62], [-7.95, 0.0, 10.54], [-9.54, 3.23, 12.41], [-7.95, 1.61, 13.34], [-9.54, 1.61, 15.19], [-7.95, 0.01, 16.12], [-9.53, -0.07, 17.92], [-8.01, 1.63, 18.88], [-6.36, -3.23, 7.01], [-4.77, -4.85, 7.71], [-6.36, -4.84, 9.62], [-4.77, -6.46, 10.54], [-6.36, -3.23, 12.41], [-4.77, -4.84, 13.34], [-6.36, -4.84, 15.19], [-4.78, -6.46, 16.13], [-6.35, -6.46, 17.96], [-4.7, -4.89, 19.0], [-6.36, -0.0, 7.01], [-4.77, -1.62, 7.71], [-6.36, -1.62, 9.62], [-4.77, -3.23, 10.54], [-6.36, -0.0, 12.41], [-4.77, -1.61, 13.34], [-6.36, -1.61, 15.2], [-4.77, -3.23, 16.1], [-6.32, -3.23, 17.92], [-4.84, -1.58, 19.0], [-9.54, -6.46, 7.01], [-4.77, 1.61, 7.71], [-6.36, 1.61, 9.62], [-4.77, 0.0, 10.54], [-9.54, -6.46, 12.41], [-7.95, -8.07, 13.34], [-6.35, 1.62, 15.2], [-4.77, 0.0, 16.13], [-6.36, 0.03, 17.96], [-7.95, -8.03, 18.95], [-3.18, -3.23, 7.01], [-11.13, -1.62, 7.71], [-3.18, -4.84, 9.62], [-11.13, -3.23, 10.54], [-3.18, -3.23, 12.41], [-1.59, -4.84, 13.34], [-3.18, -4.85, 15.2], [-11.13, -3.24, 16.12], [-3.18, -6.5, 17.96], [-1.67, -4.88, 19.01], [-3.18, -0.0, 7.01], [-1.59, -1.62, 7.71], [-3.18, -1.62, 9.62], [-1.59, -3.23, 10.54], [-3.18, -0.0, 12.41], [-1.59, -1.61, 13.34], [-3.18, -1.62, 15.19], [-1.59, -3.24, 16.12], [-3.22, -3.23, 17.92], [-1.59, -1.66, 18.82], [-6.36, -6.46, 7.01], [-4.77, -8.08, 7.71], [-6.36, -8.07, 9.62], [-1.59, 0.0, 10.54], [-6.36, -6.46, 12.41], [-4.77, -8.07, 13.34], [-6.36, -8.07, 15.2], [-1.61, -0.01, 16.11], [-3.18, -0.0, 17.96], [-4.77, -8.12, 18.95], [-3.18, -6.46, 7.01], [-11.13, -4.85, 7.71], [-3.18, -8.07, 9.62], [-11.13, -6.46, 10.54], [-3.18, -6.46, 12.41], [-11.13, -4.84, 13.34], [-3.18, -8.08, 15.2], [-11.13, -6.46, 16.09], [-3.19, -9.68, 17.91], [-11.07, -4.87, 18.89], [-6.58, -0.67, 33.29], [-2.96, -5.8, 33.29], [-3.05, -1.94, 33.3], [-6.49, -4.54, 33.3], [-8.92, -3.71, 33.3], [-10.16, 0.48, 33.31], [-7.41, -3.22, 31.89], [-2.13, -3.25, 31.89], [-10.34, -4.04, 32.0], [-5.56, -5.66, 32.0], [-3.87, -4.46, 31.87], [-8.1, -1.2, 31.88], [-10.98, -2.05, 31.87], [-5.67, -2.02, 31.87], [-6.46, -4.43, 30.37], [-10.18, 0.36, 30.37], [-8.9, -3.6, 30.37], [-3.08, -2.05, 30.37], [-9.54, -1.62, 30.31], [-4.77, -3.24, 30.29], [-2.92, -5.68, 30.29], [-6.62, -0.79, 30.29], [-7.43, -3.27, 28.8], [-2.1, -3.2, 28.8], [-3.88, -4.42, 28.81], [-5.65, -2.05, 28.81], [-8.13, -1.22, 28.82], [-10.94, -2.02, 28.81], [-6.62, -0.81, 27.33], [-2.91, -5.66, 27.32], [-9.54, -1.62, 27.29], [-4.77, -3.24, 27.3], [-3.09, -2.01, 27.25], [-8.91, -3.62, 27.26], [-10.17, 0.38, 27.26], [-6.45, -4.46, 27.25], [-5.66, -2.03, 25.79], [-10.96, -2.05, 25.78], [-8.12, -1.2, 25.78], [-3.88, -4.44, 25.79], [-8.74, 0.8, 25.74], [-3.97, -0.81, 25.73], [-2.12, -3.26, 25.73], [-7.42, -3.22, 25.73], [-6.64, -0.85, 24.23], [-2.9, -5.62, 24.23], [-3.07, -2.02, 24.25], [-6.47, -4.45, 24.25], [-8.92, -3.63, 24.24], [-10.15, 0.39, 24.24], [-7.43, -3.19, 22.76], [-2.11, -3.28, 22.76], [-10.34, -4.08, 22.69], [-5.59, -5.64, 22.73], [-3.87, -4.48, 22.57], [-8.08, -1.17, 22.54], [-11.0, -2.08, 22.53], [-5.66, -2.0, 22.56], [-6.43, -4.41, 21.37], [-10.12, 0.34, 21.32], [-8.95, -3.59, 21.32], [-3.1, -2.07, 21.37], [-9.54, -1.62, 20.97], [-4.77, -3.23, 20.9], [-3.02, -5.79, 21.1], [-6.52, -0.69, 21.1], [-8.17, -5.51, 33.29], [-1.37, -0.96, 33.29], [-4.64, -6.78, 33.3], [-4.9, 0.31, 33.3], [-7.33, 1.13, 33.3], [-11.75, -4.37, 33.31], [-5.82, 1.62, 31.89], [-3.72, -8.1, 31.89], [-8.75, 0.8, 32.0], [-3.97, -0.81, 32.0], [-2.28, 0.39, 31.87], [-9.69, -6.04, 31.88], [-9.39, 2.8, 31.87], [-7.26, -6.86, 31.87], [-4.87, 0.42, 30.37], [-11.77, -4.49, 30.37], [-7.31, 1.24, 30.37], [-4.67, -6.89, 30.37], [-11.13, -6.47, 30.31], [-6.36, -8.08, 30.29], [-1.33, -0.84, 30.29], [-8.21, -5.63, 30.29], [-5.84, 1.57, 28.8], [-3.69, -8.04, 28.8], [-2.29, 0.42, 28.81], [-7.24, -6.89, 28.81], [-9.72, -6.06, 28.82], [-9.35, 2.82, 28.81], [-8.21, -5.65, 27.33], [-1.32, -0.82, 27.32], [-11.13, -6.47, 27.29], [-6.36, -8.08, 27.3], [-4.68, -6.85, 27.25], [-7.32, 1.22, 27.26], [-11.76, -4.46, 27.26], [-4.86, 0.38, 27.25], [-7.25, -6.87, 25.79], [-9.36, 2.8, 25.78], [-9.71, -6.04, 25.79], [-2.29, 0.4, 25.79], [-10.34, -4.04, 25.74], [-5.56, -5.66, 25.73], [-3.72, -8.1, 25.73], [-5.82, 1.62, 25.73], [-8.23, -5.68, 24.24], [-1.3, -0.79, 24.24], [-4.67, -6.84, 24.25], [-4.87, 0.37, 24.26], [-7.31, 1.2, 24.25], [-11.76, -4.44, 24.25], [-5.8, 1.65, 22.78], [-3.73, -8.12, 22.78], [-8.73, 0.82, 22.69], [-3.94, -0.83, 22.72], [-2.28, 0.37, 22.6], [-9.71, -6.03, 22.59], [-9.37, 2.78, 22.58], [-7.25, -6.84, 22.6], [-4.81, 0.4, 21.39], [-11.78, -4.5, 21.34], [-7.29, 1.26, 21.34], [-4.73, -6.88, 21.39], [-11.13, -6.47, 20.84], [-6.36, -8.08, 20.85], [-1.36, -0.92, 21.15], [-8.17, -5.56, 21.15]], "relaxed_positions_A": [[-9.54, -3.23, 7.01], [-7.95, -4.85, 7.71], [-9.54, -4.84, 9.62], [-7.95, -6.46, 10.54], [-9.54, -3.23, 12.41], [-7.95, -4.84, 13.34], [-9.54, -4.85, 15.21], [-7.93, -6.45, 16.12], [-9.54, -6.46, 17.93], [-7.93, -4.83, 18.88], [-9.54, -0.0, 7.01], [-7.95, -1.62, 7.71], [-9.54, -1.62, 9.62], [-7.95, -3.23, 10.54], [-9.54, 0.0, 12.41], [-7.95, -1.61, 13.34], [-9.54, -1.61, 15.22], [-7.95, -3.22, 16.15], [-9.54, -3.18, 17.99], [-7.89, -1.59, 19.05], [-0.0, -0.0, 7.01], [-7.95, 1.61, 7.71], [-9.54, 1.61, 9.62], [-7.95, 0.0, 10.54], [-9.54, 3.23, 12.41], [-7.95, 1.61, 13.34], [-9.54, 1.62, 15.21], [-7.95, 0.01, 16.14], [-9.54, -0.05, 17.99], [-7.97, 1.67, 18.92], [-6.36, -3.23, 7.01], [-4.77, -4.85, 7.71], [-6.36, -4.84, 9.62], [-4.77, -6.46, 10.54], [-6.36, -3.23, 12.41], [-4.77, -4.84, 13.34], [-6.36, -4.83, 15.21], [-4.76, -6.46, 16.13], [-6.34, -6.47, 17.95], [-4.67, -4.87, 19.05], [-6.36, -0.0, 7.01], [-4.77, -1.62, 7.71], [-6.36, -1.62, 9.62], [-4.77, -3.23, 10.54], [-6.36, 0.0, 12.41], [-4.77, -1.61, 13.34], [-6.36, -1.62, 15.2], [-4.77, -3.23, 16.12], [-6.31, -3.24, 17.96], [-4.87, -1.59, 19.05], [-9.54, -6.46, 7.01], [-4.77, 1.61, 7.71], [-6.36, 1.61, 9.62], [-4.77, 0.0, 10.54], [-9.54, -6.46, 12.41], [-7.95, -8.07, 13.34], [-6.36, 1.63, 15.21], [-4.78, 0.0, 16.13], [-6.36, 0.03, 18.0], [-7.91, -8.03, 18.97], [-3.18, -3.23, 7.01], [-11.13, -1.62, 7.71], [-3.18, -4.84, 9.62], [-11.13, -3.23, 10.54], [-3.18, -3.23, 12.41], [-1.59, -4.84, 13.34], [-3.18, -4.84, 15.2], [-11.13, -3.24, 16.14], [-3.18, -6.49, 18.0], [-1.65, -4.87, 19.05], [-3.18, -0.0, 7.01], [-1.59, -1.62, 7.71], [-3.18, -1.62, 9.62], [-1.59, -3.23, 10.54], [-3.18, 0.0, 12.41], [-1.59, -1.61, 13.34], [-3.18, -1.62, 15.21], [-1.59, -3.24, 16.15], [-3.23, -3.22, 17.96], [-1.61, -1.63, 18.88], [-6.36, -6.46, 7.01], [-4.77, -8.08, 7.71], [-6.36, -8.07, 9.62], [-1.59, 0.0, 10.54], [-6.36, -6.46, 12.41], [-4.77, -8.07, 13.34], [-6.36, -8.07, 15.2], [-1.61, -0.01, 16.12], [-3.2, 0.01, 17.95], [-4.81, -8.11, 18.97], [-3.18, -6.46, 7.01], [-11.13, -4.85, 7.71], [-3.18, -8.07, 9.62], [-11.13, -6.46, 10.54], [-3.18, -6.46, 12.41], [-11.13, -4.84, 13.34], [-3.18, -8.08, 15.21], [-11.13, -6.46, 16.11], [-3.18, -9.69, 17.93], [-11.11, -4.9, 18.92], [-6.58, -0.67, 33.35], [-2.96, -5.8, 33.35], [-3.05, -1.94, 33.36], [-6.49, -4.53, 33.36], [-8.92, -3.71, 33.37], [-10.16, 0.48, 33.37], [-7.41, -3.22, 31.95], [-2.13, -3.25, 31.95], [-10.34, -4.04, 32.07], [-5.56, -5.65, 32.07], [-3.87, -4.45, 31.93], [-8.1, -1.19, 31.94], [-10.98, -2.04, 31.94], [-5.67, -2.02, 31.93], [-6.46, -4.42, 30.44], [-10.18, 0.36, 30.44], [-8.9, -3.6, 30.44], [-3.08, -2.04, 30.44], [-9.54, -1.62, 30.37], [-4.77, -3.24, 30.36], [-2.92, -5.68, 30.36], [-6.62, -0.78, 30.36], [-7.43, -3.27, 28.87], [-2.1, -3.2, 28.86], [-3.88, -4.42, 28.88], [-5.65, -2.04, 28.88], [-8.13, -1.21, 28.88], [-10.94, -2.02, 28.88], [-6.62, -0.81, 27.39], [-2.91, -5.66, 27.39], [-9.54, -1.62, 27.35], [-4.77, -3.23, 27.37], [-3.09, -2.01, 27.32], [-8.91, -3.62, 27.32], [-10.17, 0.38, 27.32], [-6.45, -4.46, 27.32], [-5.65, -2.03, 25.85], [-10.95, -2.04, 25.84], [-8.13, -1.19, 25.84], [-3.89, -4.43, 25.84], [-8.74, 0.8, 25.75], [-3.98, -0.81, 25.76], [-2.12, -3.25, 25.79], [-7.41, -3.21, 25.79], [-6.64, -0.86, 24.27], [-2.89, -5.6, 24.27], [-3.09, -2.01, 24.31], [-6.45, -4.45, 24.31], [-8.93, -3.62, 24.3], [-10.15, 0.38, 24.3], [-7.42, -3.19, 22.82], [-2.12, -3.27, 22.82], [-10.32, -4.08, 22.69], [-5.63, -5.66, 22.74], [-3.87, -4.47, 22.62], [-8.08, -1.17, 22.6], [-10.99, -2.06, 22.6], [-5.67, -1.99, 22.62], [-6.45, -4.41, 21.41], [-10.15, 0.35, 21.36], [-8.92, -3.59, 21.36], [-3.09, -2.06, 21.41], [-9.54, -1.62, 20.99], [-4.77, -3.23, 20.96], [-3.02, -5.77, 21.14], [-6.52, -0.69, 21.14], [-8.17, -5.51, 33.35], [-1.37, -0.95, 33.35], [-4.64, -6.78, 33.36], [-4.9, 0.31, 33.36], [-7.33, 1.13, 33.37], [-11.75, -4.36, 33.37], [-5.82, 1.62, 31.95], [-3.72, -8.09, 31.95], [-8.75, 0.8, 32.07], [-3.97, -0.81, 32.07], [-2.28, 0.39, 31.93], [-9.69, -6.04, 31.94], [-9.39, 2.8, 31.94], [-7.26, -6.86, 31.93], [-4.87, 0.42, 30.44], [-11.77, -4.48, 30.44], [-7.31, 1.24, 30.44], [-4.67, -6.89, 30.44], [-11.13, -6.46, 30.37], [-6.36, -8.08, 30.36], [-1.33, -0.84, 30.36], [-8.21, -5.63, 30.36], [-5.84, 1.58, 28.87], [-3.69, -8.04, 28.86], [-2.29, 0.42, 28.88], [-7.24, -6.89, 28.88], [-9.72, -6.06, 28.88], [-9.35, 2.83, 28.88], [-8.22, -5.65, 27.39], [-1.32, -0.81, 27.39], [-11.13, -6.46, 27.35], [-6.36, -8.08, 27.37], [-4.68, -6.85, 27.32], [-7.32, 1.22, 27.32], [-11.76, -4.46, 27.32], [-4.86, 0.39, 27.32], [-7.24, -6.87, 25.86], [-9.36, 2.8, 25.85], [-9.72, -6.04, 25.85], [-2.3, 0.41, 25.85], [-10.34, -4.04, 25.75], [-5.56, -5.65, 25.76], [-3.71, -8.09, 25.79], [-5.82, 1.62, 25.8], [-8.24, -5.69, 24.3], [-1.3, -0.77, 24.3], [-4.67, -6.83, 24.32], [-4.86, 0.37, 24.32], [-7.33, 1.2, 24.31], [-11.74, -4.43, 24.31], [-5.82, 1.65, 22.84], [-3.72, -8.11, 22.84], [-8.76, 0.85, 22.69], [-3.91, -0.81, 22.74], [-2.28, 0.41, 22.72], [-9.72, -6.05, 22.68], [-9.36, 2.82, 22.68], [-7.26, -6.87, 22.72], [-4.83, 0.4, 21.44], [-11.78, -4.47, 21.38], [-7.3, 1.24, 21.38], [-4.71, -6.87, 21.44], [-11.13, -6.46, 20.93], [-6.36, -8.07, 20.94], [-1.37, -0.88, 21.22], [-8.17, -5.59, 21.22]], "largest_force_eV_per_A": 0.019}, "run_times": ["structure search with the learned potential PET-MAD and D3 (232 atoms): 286 s on 16 vCPUs (Intel Xeon).", "r²SCAN+rVV10 relaxation of a slab in our DFT code, 7 runs (100 to 232 atoms): 69 to 1,191 s each on 16 vCPUs (AMD EPYC, Intel Xeon).", "r²SCAN+rVV10 single point of a slab in our DFT code, 3 runs (232 atoms): 270 to 365 s each on 60 vCPUs (Intel Xeon).", "r²SCAN+rVV10 single point of a slab in our DFT code, 4 runs (100 to 132 atoms): 93 to 411 s each on 16 vCPUs (AMD EPYC, Intel Xeon)."]}